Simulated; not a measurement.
{"material": "P4₂/mnm TaO₂(100) on Pnma Ni₂Si(001)", "family": "joints between two conductors", "design": {"substrate": "Ni2Si", "film": "TaO2", "fit": 1}, "method": "One abrupt interface between two stoichiometric slabs in vacuum, at 0 K, with the film strained to the substrate. Indices are on the axes of each space group's standard setting. Each crystal was relaxed beforehand in r²SCAN+rVV10 in VASP. The learned potential PET-MAD ranked its faces and endings, and with D3 chose the arrangement, and but for magnetic metals and some other magnets set the film's thinning and inner displacements and each slab's far face, which DFT holds as they are. r²SCAN+rVV10 in our DFT code (PAW, 480 eV, dipole correction) relaxed up to 6 Å on each side of the interface, and the same atoms of each slab alone, for up to three pairs of endings. The values are those of the pair with the highest work of separation less the cost of its two cuts, which is the potential's less what the bare slabs gain in DFT.", "check_against_measurements": {"summary": "The works were compared with published values for 30 pairs. The 6 pairs of solid elements, whose values rest on estimated surface energies, were 0.27 J/m² off (root mean square), but the 24 of a metal on a carbide, nitride or boride, mostly measured as liquid drops and then raised by 28% (the median by which the solid metals' calculated surface energies exceed their liquids' measured surface tensions), were 1.3 J/m² too high on average, and their differences hardly beat predicting none (1.15 against 1.26 J/m²). The work functions of 41 faces, nearly all of elements, were 0.31 eV off, and 0.11 eV too low on average. Works between other compounds, and the distance, are unchecked. About a fifth of the library was added after this comparison: most of its magnets, ordered alloys and semimetals, every crystal of over 24 atoms, and those with Pr, Nd or a noble gas.", "properties": {"work of separation": {"bar": "missed, with an error in a change of 1.18 J/m², against a bar of 0.45 and 1.44 for predicting no change", "least_change_taken_as_resolved": "1.45 J/m²"}, "contact potential": {"bar": "missed, with an error in a change of 0.41 eV, against a bar of 0.30 and 0.82 for predicting no change", "least_change_taken_as_resolved": "0.45 eV"}}}, "warnings": ["Nothing tests how far the two crystals would react in time, or whether this interface could be grown. Other faces, endings or oxygen contents can give very different values."], "substrate": {"formula": "Ni2Si", "space_group": "Pnma", "lattice_lengths_A": [4.913, 3.698, 6.996], "face": "(001)", "cells_in_the_ending": 1, "outer_planes_before_relaxing": "Ni, Si at 0.6 Å, Ni at 1.0 Å, Ni at 1.9 Å", "on_the_relaxed_bare_face": "each element's outermost atom lies at a depth of 0.0 Å for Ni and 0.4 Å for Si", "bare_work_function_eV": 4.74}, "film": {"formula": "TaO2", "space_group": "P4_2/mnm", "lattice_lengths_A": [4.948, 4.948, 2.853], "face": "(100)", "cells_in_the_ending": 1, "outer_planes_before_relaxing": "O, Ta at 1.1 Å, O at 2.1 Å, O at 2.5 Å", "on_the_relaxed_bare_face": "each element's outermost atom lies at a depth of 0.0 Å for O and 1.3 Å for Ta", "note": "The lattice lengths are the unstrained crystal's, and the bare levels the strained film's.", "bare_work_function_eV": 4.84}, "fit": "4 cells of TaO₂(100) on 3 of Ni₂Si(001), with [010] along [100], in 54.5 Å² and 132 atoms; the film is strained by −0.7% and −2.8% in the plane and +1.9% along its normal", "values": {"work_of_separation_J_per_m2": 1.77, "shortest_distance_across_A": 1.92, "contact_potential_eV": 0.1}, "standard_errors": {"work_of_separation_J_per_m2": 0.01, "contact_potential_eV": 0.13, "shortest_distance_across_A": 0.14}, "definitions": {"work_of_separation_J_per_m2": "The energy to part the interface into two relaxed slabs, with the film still strained.", "shortest_distance_across_A": "The shortest distance between an atom of the substrate and one of the film.", "contact_potential_eV": "The film's work function less the substrate's, on the bare faces that join.", "standard_errors": "Rough allowances for tied endings, a field in a slab, charge in r²SCAN's bands or a semimetal's gap on the k-mesh. They aren't statistical, and leave out the method's own error."}, "search": ["the learned potential PET-MAD, with D3's dispersion, relaxed 48 placings of 3 pairs of endings, and has a work of separation of 1.86 J/m² for this one", "Ni₂Si ends, before relaxing and in one cell of its face, in Ni, Si at 0.6 Å, Ni at 1.0 Å, Ni at 1.9 Å", "TaO₂ ends, before relaxing and in one cell of its face, in O, Ta at 1.1 Å, O at 2.1 Å, O at 2.5 Å"], "other_endings": ["in the same DFT with Ni₂Si ending in Si, Ni at 0.4 Å, Ni at 1.2 Å, Si at 1.6 Å, which ranks 0.05 J/m² behind: contact potential −0.15 eV and work of separation 1.76 J/m², with a bare work function of 4.99 eV for Ni₂Si and O–Si nearest across (its joined cell's furthest atom, of O, moved 0.80 Å)", "in the same DFT with Ni₂Si ending in Ni, Si at 0.4 Å, Ni at 1.0 Å, Ni at 1.6 Å, which ranks 0.24 J/m² behind: contact potential +0.27 eV and work of separation 1.52 J/m², with a bare work function of 4.57 eV for Ni₂Si and O–Ni nearest across (its joined cell's furthest atom, of Ta, moved 0.88 Å)", "another pair of endings ties with the first, in this ranking or in the potential's alone, so its values could have come first"], "bonding": "shortest distance across 1.92 Å (O–Ni, the film's atom first); contacts within 1.17 times their covalent radii and 0.7 Å of both atoms' shortest: O–Ni 11.0 per nm² at 1.92–2.14 Å, Ta–Ni 5.5 per nm² at 2.46–2.97 Å, Ta–Si 9.2 per nm² at 2.60–2.80 Å", "structure": {"cell_A": [[0.0, 4.913, 0.0], [-11.094, 0.0, 0.0], [0.0, 0.0, 40.32]], "symbols": "Ni Si Ni Ni Si Ni Ni Si Ni Ni Si Ni Ni Si Ni Ni Si Ni Ni Si Ni Ni Si Ni Ni Si Ni Ni Si Ni Ni Si Ni Ni Si Ni Ni Si Ni Ni Si Ni Ni Si Ni Ni Si Ni Ni Si Ni Ni Si Ni Ni Si Ni Ni Si Ni Ni Si Ni Ni Si Ni Ni Si Ni Ni Si Ni O Ta O O Ta O O Ta O O Ta O O Ta O O Ta O O Ta O O Ta O O Ta O O Ta O O Ta O O Ta O O Ta O O Ta O O Ta O O Ta O O Ta O O Ta O O Ta O O Ta O", "substrate_atoms": 72, "positions_from_the_learned_potential_A": [[-6.47, 4.71, 7.16], [-4.62, 0.96, 7.65], [-4.62, 3.28, 8.02], [-6.47, 1.69, 8.82], [-6.47, 3.92, 9.25], [-4.63, 0.26, 9.93], [-4.62, 2.71, 10.49], [-6.47, 1.48, 11.12], [-6.47, 4.1, 11.52], [-4.62, 0.84, 12.35], [-4.62, 3.48, 12.73], [-6.47, 2.25, 13.38], [-6.47, 4.7, 13.99], [-4.62, 1.03, 14.63], [-4.62, 3.31, 14.99], [-6.48, 1.65, 15.84], [-6.48, 3.95, 16.19], [-4.62, 0.23, 16.87], [-4.62, 2.7, 17.37], [-6.51, 1.54, 18.13], [-6.53, 4.16, 18.46], [-4.62, 0.95, 19.24], [-4.63, 3.55, 19.46], [-6.33, 2.51, 20.39], [-2.77, 4.71, 7.16], [-0.93, 0.96, 7.65], [-0.93, 3.28, 8.02], [-2.78, 1.69, 8.82], [-2.77, 3.92, 9.25], [-0.93, 0.26, 9.93], [-0.93, 2.71, 10.49], [-2.77, 1.48, 11.12], [-2.77, 4.1, 11.52], [-0.92, 0.84, 12.35], [-0.92, 3.48, 12.73], [-2.77, 2.25, 13.38], [-2.77, 4.7, 13.99], [-0.92, 1.03, 14.63], [-0.91, 3.31, 15.01], [-2.77, 1.65, 15.84], [-2.76, 3.95, 16.19], [-0.92, 0.26, 16.92], [-0.88, 2.7, 17.45], [-2.74, 1.52, 18.12], [-2.71, 4.15, 18.47], [-0.94, 0.86, 19.42], [-0.94, 3.36, 19.73], [-2.93, 2.49, 20.37], [-10.17, 4.71, 7.16], [-8.32, 0.96, 7.65], [-8.32, 3.28, 8.02], [-10.17, 1.69, 8.82], [-10.17, 3.92, 9.25], [-8.32, 0.26, 9.93], [-8.32, 2.71, 10.49], [-10.17, 1.48, 11.12], [-10.17, 4.1, 11.52], [-8.32, 0.84, 12.35], [-8.32, 3.48, 12.73], [-10.17, 2.25, 13.38], [-10.17, 4.7, 13.99], [-8.32, 1.03, 14.63], [-8.33, 3.31, 15.02], [-10.17, 1.65, 15.83], [-10.17, 3.96, 16.25], [-8.33, 0.26, 16.92], [-8.37, 2.71, 17.46], [-10.17, 1.4, 18.08], [-10.17, 4.1, 18.61], [-8.3, 0.86, 19.41], [-8.3, 3.39, 19.74], [-10.15, 2.26, 20.3], [-0.5, 4.17, 33.16], [-10.21, 4.61, 31.88], [-0.5, 1.02, 31.21], [-10.22, 3.32, 30.49], [-0.51, 2.11, 29.47], [-10.22, 0.92, 28.51], [-0.51, 3.41, 28.02], [-10.21, 4.55, 26.97], [-0.5, 0.81, 26.02], [-10.22, 3.21, 25.52], [-0.52, 2.08, 24.43], [-10.22, 0.89, 23.57], [-0.48, 3.45, 22.98], [-10.21, 4.36, 21.71], [-0.44, 0.92, 21.36], [-3.28, 4.17, 33.16], [-1.89, 4.61, 31.88], [-3.28, 1.02, 31.21], [-1.9, 3.32, 30.49], [-3.28, 2.11, 29.47], [-1.9, 0.92, 28.51], [-3.28, 3.41, 28.02], [-1.89, 4.55, 26.97], [-3.28, 0.81, 26.03], [-1.89, 3.22, 25.51], [-3.26, 2.09, 24.45], [-1.89, 0.87, 23.59], [-3.29, 3.45, 23.02], [-1.88, 4.55, 21.92], [-3.28, 0.92, 21.4], [-6.05, 4.17, 33.16], [-4.66, 4.61, 31.88], [-6.05, 1.02, 31.21], [-4.67, 3.32, 30.49], [-6.05, 2.11, 29.47], [-4.67, 0.92, 28.51], [-6.05, 3.41, 28.02], [-4.67, 4.55, 26.97], [-6.06, 0.81, 26.03], [-4.66, 3.21, 25.53], [-5.98, 2.09, 24.46], [-4.66, 0.89, 23.6], [-6.06, 3.49, 23.06], [-4.67, 4.5, 21.89], [-6.06, 0.95, 21.44], [-8.82, 4.17, 33.16], [-7.43, 4.61, 31.88], [-8.82, 1.02, 31.21], [-7.44, 3.32, 30.49], [-8.83, 2.11, 29.47], [-7.44, 0.92, 28.51], [-8.83, 3.41, 28.02], [-7.44, 4.55, 26.97], [-8.83, 0.81, 26.02], [-7.45, 3.17, 25.49], [-8.91, 2.08, 24.44], [-7.45, 0.98, 23.64], [-8.85, 3.48, 23.0], [-7.45, 4.58, 21.96], [-8.9, 0.94, 21.36]], "relaxed_positions_A": [[-6.47, 4.71, 7.16], [-4.62, 0.96, 7.65], [-4.62, 3.28, 8.02], [-6.47, 1.69, 8.82], [-6.47, 3.92, 9.25], [-4.63, 0.26, 9.93], [-4.62, 2.71, 10.49], [-6.47, 1.48, 11.12], [-6.47, 4.1, 11.52], [-4.62, 0.84, 12.35], [-4.62, 3.48, 12.73], [-6.47, 2.25, 13.38], [-6.47, 4.7, 13.99], [-4.62, 1.03, 14.63], [-4.62, 3.3, 15.0], [-6.47, 1.62, 15.85], [-6.48, 3.9, 16.21], [-4.62, 0.2, 16.87], [-4.62, 2.67, 17.42], [-6.51, 1.5, 18.14], [-6.54, 4.14, 18.48], [-4.63, 0.97, 19.29], [-4.63, 3.59, 19.49], [-6.33, 2.52, 20.42], [-2.77, 4.71, 7.16], [-0.93, 0.96, 7.65], [-0.93, 3.28, 8.02], [-2.78, 1.69, 8.82], [-2.77, 3.92, 9.25], [-0.93, 0.26, 9.93], [-0.93, 2.71, 10.49], [-2.77, 1.48, 11.12], [-2.77, 4.1, 11.52], [-0.92, 0.84, 12.35], [-0.92, 3.48, 12.73], [-2.77, 2.25, 13.38], [-2.77, 4.7, 13.99], [-0.92, 1.03, 14.63], [-0.91, 3.3, 15.01], [-2.77, 1.62, 15.85], [-2.77, 3.9, 16.21], [-0.91, 0.22, 16.9], [-0.88, 2.67, 17.47], [-2.74, 1.49, 18.14], [-2.71, 4.13, 18.48], [-0.97, 0.86, 19.44], [-0.95, 3.33, 19.73], [-2.94, 2.51, 20.42], [-10.17, 4.71, 7.16], [-8.32, 0.96, 7.65], [-8.32, 3.28, 8.02], [-10.17, 1.69, 8.82], [-10.17, 3.92, 9.25], [-8.32, 0.26, 9.93], [-8.32, 2.71, 10.49], [-10.17, 1.48, 11.12], [-10.17, 4.1, 11.52], [-8.32, 0.84, 12.35], [-8.32, 3.48, 12.73], [-10.17, 2.25, 13.38], [-10.17, 4.7, 13.99], [-8.32, 1.03, 14.63], [-8.33, 3.3, 15.01], [-10.17, 1.63, 15.84], [-10.17, 3.89, 16.27], [-8.33, 0.22, 16.89], [-8.37, 2.67, 17.47], [-10.17, 1.34, 18.08], [-10.18, 4.07, 18.64], [-8.28, 0.85, 19.42], [-8.3, 3.36, 19.74], [-10.15, 2.16, 20.27], [-0.49, 4.29, 33.24], [-10.19, 4.73, 31.96], [-0.49, 1.14, 31.29], [-10.2, 3.44, 30.57], [-0.49, 2.23, 29.56], [-10.2, 1.03, 28.6], [-0.49, 3.53, 28.1], [-10.2, 4.67, 27.06], [-0.49, 0.93, 26.1], [-10.21, 3.3, 25.56], [-0.6, 2.21, 24.54], [-10.2, 1.24, 23.8], [-0.43, 3.57, 23.06], [-10.2, 4.23, 21.6], [-0.35, 0.92, 21.43], [-3.26, 4.29, 33.24], [-1.87, 4.73, 31.96], [-3.26, 1.14, 31.29], [-1.88, 3.44, 30.57], [-3.27, 2.23, 29.56], [-1.88, 1.03, 28.6], [-3.27, 3.53, 28.1], [-1.88, 4.67, 27.06], [-3.25, 0.91, 26.07], [-1.88, 3.34, 25.57], [-3.33, 2.21, 24.52], [-1.85, 1.04, 23.63], [-3.24, 3.6, 23.1], [-1.8, 4.58, 21.93], [-3.25, 0.92, 21.45], [-6.04, 4.29, 33.24], [-4.65, 4.73, 31.96], [-6.04, 1.14, 31.29], [-4.65, 3.44, 30.57], [-6.04, 2.23, 29.56], [-4.65, 1.03, 28.6], [-6.04, 3.53, 28.1], [-4.65, 4.67, 27.06], [-6.05, 0.91, 26.07], [-4.65, 3.33, 25.61], [-5.92, 2.2, 24.52], [-4.65, 1.0, 23.6], [-6.07, 3.61, 23.12], [-4.65, 4.53, 21.91], [-6.06, 0.93, 21.47], [-8.81, 4.29, 33.24], [-7.42, 4.73, 31.96], [-8.81, 1.14, 31.29], [-7.43, 3.44, 30.57], [-8.81, 2.23, 29.56], [-7.43, 1.03, 28.6], [-8.81, 3.53, 28.1], [-7.42, 4.67, 27.06], [-8.81, 0.94, 26.1], [-7.42, 3.31, 25.56], [-8.77, 2.22, 24.54], [-7.45, 1.12, 23.68], [-8.87, 3.6, 23.07], [-7.51, 4.6, 21.95], [-8.95, 0.93, 21.44]], "largest_force_eV_per_A": 0.043}, "run_times": ["structure search with the learned potential PET-MAD and D3 (132 atoms): 317 s on 16 vCPUs (AMD EPYC).", "r²SCAN+rVV10 relaxation of a slab in our DFT code, 7 runs (60 to 132 atoms): 74 to 984 s each on 16 vCPUs (AMD EPYC).", "r²SCAN+rVV10 single point of a slab in our DFT code, 7 runs (60 to 132 atoms): 60 to 723 s each on 16 vCPUs (AMD EPYC)."]}